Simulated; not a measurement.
{"formula": "Sb3O4F", "space_group": "Cc", "property": "Bader charges", "method": {"name": "r²SCAN, with Bader's analysis of the density", "program": "our DFT code", "known_error": "In our tests on over 100 crystals, our DFT code's and VASP's mean charges of an element differed by 0.01 e in the median, and by about 0.3 e at most, in perchlorates, where our DFT code's match a calculation with all the electrons."}, "notes": ["Sites are numbered by element in the order of the structure's list, and are given only where an element's atoms differ by 0.05 e or more.", "A Bader charge is not an oxidation state: in a salt it's usually smaller, and in an alloy it also counts how the atoms share the space.", "Our own script averages the atoms' charges, and gives any maximum of the density on a bond between two like atoms of a non-metal or metalloid to those atoms.", "The values leave out spin–orbit coupling.", "The remaining notes are on the crystal's structure and ground state.", "The gap in r²SCAN is typically 20 to 30% too narrow, by our tests."], "caution": "The crystal's structure or ground state is in some doubt; see the notes after the results.", "structure": {"cell": {"a": 21.511, "b": 4.947, "c": 5.643, "beta": 108.16}, "sites": [["Sb", "4a", 0, 0.1915, 0], ["Sb", "4a", 0.15, 0.2987, 0.5151], ["Sb", "4a", 0.3514, 0.2453, 0.8802], ["O", "4a", 0.0509, 0.0646, 0.3547], ["O", "4a", 0.105, 0.5524, 0.6766], ["O", "4a", 0.3693, 0.0787, 0.5915], ["O", "4a", 0.4407, 0.3789, 0.0342], ["F", "4a", 0.2141, 0.3969, 0.0221]], "relaxed_in": "r²SCAN", "starting_structure": "a calculated one from the Materials Project"}, "values": {"mean_charges_e": {"Sb": 1.99, "O": -1.3, "F": -0.8}, "charges_of_unlike_sites_e": {"Sb1": 2.01, "Sb2": 2.03, "Sb3": 1.94}, "mean_basin_volumes_Å3": {"Sb": 21.7, "O": 14.9, "F": 17.2}}, "ground_state": {"method": "r²SCAN", "program": "our DFT code", "energy_above_hull_meV_per_atom": 26, "magnetic_order": "none"}, "notes_on_the_results": {"notes": ["The remaining notes are on the crystal's structure and ground state.", "The crystal's relaxation moved far from the starting structure.", "Another structure of this formula, one from the Materials Project in space group P2/c, whose strongest bonds, judged by their lengths, form a three-dimensional network, lies 11 meV per atom below the crystal."]}, "run_times": {"this_property": ["Our DFT code, r²SCAN single point with Bader charges (16 atoms, 144 k-points): 21 s on 16 vCPUs (Intel Xeon)."]}}